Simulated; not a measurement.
{"formula": "TlCl2", "space_group": "I4_1/a", "property": "refractive index and optical absorption", "method": {"name": "r²SCAN+rVV10 by independent particles, moved to HSE06's gap, without excitons, local fields, phonons or spin–orbit coupling", "program": "dft", "known_error": "In our tests on 54 crystals with direct gaps over 1.2 eV, it missed the refractive index measured below the gap by 3% on average, while Abbe numbers were about a quarter too high, and absorption near the edge was often only half the measured."}, "notes": ["If p, d or f levels of Tl form a band edge, spin–orbit coupling mixes them, which can brighten a weak or forbidden transition, though not one that parity forbids.", "The onsets share the error of HSE06's gap. In our tests on 150 semiconductors to which it gave 1 to 4 eV, HSE06 missed the measured gap by 0.3 eV on average, and was up to about 1 eV too narrow in ionic ones.", "Coordinates of k are in the reciprocal axes of the conventional cell.", "The remaining notes are on the crystal's structure and ground state.", "The gap of a halide in r²SCAN+rVV10 is typically 25 to 35% too narrow, by our tests."], "structure": {"origin_choice": 2, "cell": {"a": 6.975, "c": 15.058}, "sites": [["Tl", "4a", 0, 0.25, 0.125], ["Tl", "4b", 0, 0.25, 0.625], ["Cl", "16f", 0.1708, 0.0082, 0.2141]], "relaxed_in": "r²SCAN+rVV10", "starting_structure": "a calculated one from the Materials Project"}, "values": {"refractive_index_at_long_wavelengths": 1.97, "electronic_permittivity": 3.87, "refractive_index_at_589_nm": 2.07, "refractive_index_at_589_nm_by_polarisation": {"across c": 2.07, "along c": 2.06}, "birefringence_at_long_wavelengths": 0.015, "birefringence_at_589_nm": 0.009, "abbe_number": 11, "onset_of_direct_absorption_at_1_per_μm_eV": 3.09, "onset_above_band_gap_eV": 0.12, "onset_of_direct_absorption_at_10_per_μm_eV": 3.17, "direct_absorption_at_589_nm_per_μm": 0, "efficiency_of_an_ideal_solar_cell_0.5_μm_thick_by_direct_absorption_percent": 3.3}, "ground_state": {"method": "r²SCAN+rVV10", "program": "dft", "energy_above_hull_meV_per_atom": 12, "magnetic_order": "none"}, "notes_on_the_results": {"notes": ["Every transition is moved up by 0.72 eV, which makes the least direct gap 3.09 eV, as in HSE06. The band gap in HSE06 is 2.97 eV, and without phonons nothing is absorbed between the two.", "The transition across r²SCAN+rVV10's least direct gap, at a point near k = (0.26, 0.37, 1), is weak: its Kane energy 2|p|²/m is 0.28 eV, as a mean over polarisations (0.00 across c and 0.84 along c). The first transition at that point whose mean Kane energy is 1 eV or more lies 2.29 eV higher. But absorption is strong just above that gap, so the transition across the least direct gap doesn't describe the edge.", "The polarisations' onsets lie close together: their spread, from where one reaches 1 per μm to where all do, is 0.03 eV.", "Up to 10 eV, the mean ε₂, smoothed, has 5 peaks, of which the lowest in energy and the most prominent are 2.2 at 3.4 eV, 2.7 at 4.5 eV, 3.0 at 5.7 eV and 5.9 at 7.3 eV.", "Sunlight (AM1.5G) offers 2.0 mA/cm² above the band gap of 2.97 eV, of which a film 500 nm thick on a mirror, with no reflection at its front, absorbs 1.4 by direct transitions. With only the radiative loss of a perfect absorber with that gap, a film's efficiency would be 3.3%."]}, "run_times": {"this_property": ["HSE06 single point with band energies (12 atoms, 32 k-points, bands at 5 k-points): 25 s on 16 vCPUs (AMD EPYC).", "r²SCAN+rVV10 single point with independent-particle optics, 2 runs (12 atoms, 4×4×4 k-mesh): 23 s (1 k-point for the optics, 24 empty bands) and 2.9 min (65 empty bands) on 4 vCPUs (AMD EPYC).", "Together these used 20 vCPU-minutes."]}}